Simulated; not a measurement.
{"formula": "TbNiSi2", "space_group": "Cmcm", "property": "plasma frequency and Fermi velocity", "method": {"name": "r²SCAN", "program": "Our DFT code and BoltzTraP2 26.3.1", "known_error": "In our tests on 28 metals, its plasma frequencies missed the measured ones by 13% in the median and were mostly too high, most of all in the magnets Fe and FeSn, at 1.7 and 2.6 times the measured."}, "notes": ["BoltzTraP2 interpolated the bands from 643 irreducible k-points. The sums over the Fermi surface are at 300 K, without spin–orbit coupling. The plasma frequency is Drude's, unscreened. All electrons are taken to have one mean free path λ, which isn't calculated. Correlations that make electrons heavier are left out.", "The remaining notes are on the crystal's structure and ground state.", "Tb is calculated as trivalent, with its 4f electrons held in the core, so their moment and levels are left out. Its PAW file is pslibrary's, regenerated with an added f projector that was set by agreement with VASP."], "values": {"plasma_frequency_eV": 4.75, "rms_fermi_velocity_1e5_m_per_s": 6.26, "resistivity_times_mean_free_path_1e-16_ohm_m2": 14.6, "lowest_plasma_frequency_eV": 3.84, "highest_plasma_frequency_eV": 5.19, "resistivity_times_mean_free_path_along_best_axis_1e-16_ohm_m2": 12.5, "resistivity_times_mean_free_path_along_worst_axis_1e-16_ohm_m2": 20.9}, "structure": {"cell": {"a": 3.998, "b": 16.308, "c": 3.968}, "sites": [["Tb", "4c", 0, 0.1064, 0.25], ["Ni", "4c", 0, 0.3215, 0.25], ["Si", "4c", 0, 0.4597, 0.25], ["Si", "4c", 0, 0.7498, 0.25]], "relaxed_in": "r²SCAN", "starting_structure": "a measured one from the Crystallography Open Database"}, "ground_state": {"method": "r²SCAN", "program": "our DFT code", "energy_above_hull_meV_per_atom": 0, "magnetic_order_without_4f_moments": "none"}, "notes_on_the_results": {"notes": ["The plasma frequency is 5.19 eV along c, 5.08 along a and 3.84 along b, with a root mean square of 4.75. On their own k-mesh, these sums have 0.36 states per eV and atom at the Fermi level.", "The resistivity times λ is 12.5 × 10⁻¹⁶ Ω m² along c, 12.9 along a and 20.9 along b, with a harmonic mean of 14.6."]}, "run_times": {"this_property": ["Our DFT code, r²SCAN single point with band energies (8 atoms, 360 k-points, bands at 102 k-points): 18 s on 4 vCPUs (AMD EPYC).", "Our DFT code, r²SCAN single point with band energies, 4 runs (8 atoms, 360 k-points): from 10 s (bands at 264 k-points) to 12 s (bands at 320 k-points) on 16 vCPUs (AMD EPYC), summing to 44 s.", "BoltzTraP2, band interpolation and Boltzmann transport, 3 runs (8 atoms, 5 bands): from 6 s (102 irreducible k-points) to 7 s (643 irreducible k-points) on 4 vCPUs (Intel Xeon), summing to 20 s.", "Together these used 14 vCPU-minutes."]}}